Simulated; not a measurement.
{"formula": "TlCu2O2", "space_group": "Imma", "property": "phonon spectrum", "method": {"name": "harmonic phonons by finite displacements in r²SCAN", "program": "The DFT code for the forces and phonopy 4.13 for the interpolation, with our own scripts for the force constants and sums", "known_error": "In our tests of r²SCAN on magnetic insulators, mostly with a U, the highest optical frequency at Γ, without any longitudinal shift, was typically 1% from the measured one and at worst 35% (17 crystals), and the entropy, which lacks the spins' part, up to 22% too low (4)."}, "notes": ["The force constants are from frozen waves at 6 distinct wavevectors, on a superlattice that is at least 10 Å across.", "Its magnetic state has less symmetry than its space group, as has any distortion that comes with it, which can split modes, and where it makes two kinds of one named point, the softer is listed.", "The LO–TO splitting is from Born charges and ε∞ found by perturbation theory with PBEsol+U, on the crystal as relaxed in PBEsol+U, with a U of 7 eV on Cu, so the longitudinal modes and the highest frequency are less sure than the rest.", "The optical frequencies at Γ are without the shift of the longitudinal modes.", "The sums over the modes are given whether or not the crystal survives to each temperature, and leave out anharmonicity, thermal expansion and the spins' part.", "An instability between the calculated wavevectors could be missed, as could a weak one to a uniform strain.", "The Debye temperature is that of a Debye spectrum with the same mean frequency, and can lie far from the usual one, which rests on the sound waves.", "The dispersion's lines are in the reciprocal axes of the conventional cell, and run from Γ up to the wave that doubles the primitive cell. A point with * is interpolated, which is least sure for the lowest branches, and can make a real mode imaginary. At ζ = 0 the longitudinal modes have their shift for that direction. The moments make some equivalent directions unlike. Each line is only one of those, and its indices don't say which.", "Wavevectors q are in the reciprocal axes of the conventional cell.", "The vibrations are calculated without spin–orbit coupling, which can shift them with such heavy atoms.", "The remaining notes are on the crystal's structure and ground state.", "r²SCAN can choose the wrong magnetic order, or give one to a crystal that really has none."], "caution": "The crystal's structure or ground state is in some doubt; see the notes after the results.", "structure": {"cell": {"a": 5.498, "b": 6.1, "c": 8.956}, "sites": [["Tl", "4e", 0, 0.25, 0.6059], ["Cu", "4a", 0, 0, 0], ["Cu", "4c", 0.25, 0.25, 0.25], ["O", "8h", 0, 0.0349, 0.2018]], "relaxed_in": "r²SCAN", "starting_structure": "a measured one from the Crystallography Open Database"}, "values": {"has_imaginary_modes": false, "highest_frequency_cm-1": 660, "optical_frequencies_at_gamma_cm-1": [45, 46, 71, 79, 81, 83, 95, 104, 111, 112, 158, 187, 193, 202, 275, 299, 306, 434, 439, 458, 463, 467, 495, 507, 547, 600, 620], "highest_longitudinal_frequency_at_gamma_cm-1": 660, "frequencies_at_zone_boundary_cm-1": {"q = (0, 1/2, 1/2)": [24, 28, 44, 48, 48, 55, 82, 84, 95, 98, 103, 107, 143, 145, 147, 191, 193, 290, 298, 330, 427, 445, 455, 459, 482, 488, 534, 555, 601, 612], "q = (0, 0, 1)": [26, 35, 43, 47, 47, 54, 74, 93, 93, 95, 111, 133, 137, 139, 143, 156, 186, 278, 314, 343, 424, 437, 445, 451, 478, 494, 544, 583, 593, 608], "q = (1/2, 0, 1/2)": [35, 38, 42, 43, 49, 72, 80, 88, 98, 104, 116, 117, 140, 140, 159, 191, 196, 242, 346, 375, 402, 431, 437, 449, 470, 502, 526, 558, 593, 620], "q = (1/2, 1/2, 0)": [37, 37, 47, 48, 61, 61, 84, 84, 101, 101, 116, 117, 146, 147, 161, 164, 223, 227, 364, 366, 416, 420, 444, 448, 482, 482, 543, 544, 605, 605]}, "dispersion_cm-1": {"(ζ, 0, 0)": {"ζ = 0": [0, 0, 0, 46, 55, 71, 79, 81, 83, 95, 104, 112, 112, 159, 187, 193, 202, 275, 299, 306, 434, 458, 463, 467, 485, 495, 507, 547, 601, 620], "ζ = 1/2*": [32, 37, 41, 41, 56, 76, 87, 87, 98, 100, 103, 118, 141, 150, 155, 185, 208, 234, 357, 359, 410, 427, 433, 447, 482, 500, 526, 561, 594, 615], "ζ = 1": [26, 35, 43, 47, 47, 54, 74, 93, 93, 95, 111, 133, 137, 139, 143, 156, 186, 278, 314, 343, 424, 437, 445, 451, 478, 494, 544, 583, 593, 608]}, "(0, ζ, 0)": {"ζ = 0": [0, 0, 0, 45, 46, 71, 81, 83, 87, 95, 104, 112, 112, 158, 187, 193, 211, 275, 299, 306, 434, 439, 463, 467, 495, 507, 508, 547, 600, 620], "ζ = 1/2*": [14, 36, 36, 46, 53, 57, 67, 92, 92, 105, 105, 109, 117, 145, 176, 185, 190, 288, 299, 331, 431, 439, 457, 458, 481, 495, 545, 547, 603, 605], "ζ = 1": [26, 35, 43, 47, 47, 54, 74, 93, 93, 95, 111, 133, 137, 139, 143, 156, 186, 278, 314, 343, 424, 437, 445, 451, 478, 494, 544, 583, 593, 608]}, "(0, 0, ζ)": {"ζ = 0": [0, 0, 0, 45, 46, 71, 79, 81, 84, 103, 107, 111, 112, 158, 191, 194, 202, 275, 302, 306, 434, 439, 458, 463, 467, 498, 507, 547, 600, 660], "ζ = 1/2*": [17, 29, 37, 50, 51, 57, 75, 90, 93, 100, 106, 111, 111, 148, 179, 184, 189, 289, 295, 325, 427, 446, 448, 455, 473, 495, 524, 562, 594, 642], "ζ = 1": [26, 35, 43, 47, 47, 54, 74, 93, 93, 95, 111, 133, 137, 139, 143, 156, 186, 278, 314, 343, 424, 437, 445, 451, 478, 494, 544, 583, 593, 608]}}, "density_of_states": {"bin_width_cm-1": 40, "percent_of_modes": [7, 15, 18, 7, 8, 1, 2, 3, 4, 1, 6, 10, 4, 6, 3, 4, 0]}, "mean_frequency_cm-1": 255, "mean_frequency_by_element_cm-1": {"Tl": 57, "Cu": 181, "O": 427}, "debye_temperature_of_the_mean_frequency_K": 489, "widest_gap_cm-1": 27, "branch_groups": [{"branches": 20, "range_cm-1": [0, 375], "kinetic_energy_percent": {"Cu": 52, "Tl": 30, "O": 18}}, {"branches": 10, "range_cm-1": [402, 660], "kinetic_energy_percent": {"O": 84, "Cu": 15}}], "zero_point_energy_meV_per_atom": 47.4, "vibrational_free_energy_meV_per_atom": {"50 K": 46, "100 K": 41, "200 K": 22, "298 K": -6, "600 K": -132, "1000 K": -356}, "vibrational_entropy_J_per_K_mol_atoms": {"50 K": 5.8, "100 K": 12.9, "200 K": 23.6, "298 K": 31.5, "600 K": 47.3, "1000 K": 59.7}, "isochoric_heat_capacity_J_per_K_mol_atoms": {"50 K": 8.0, "100 K": 12.7, "200 K": 18.2, "298 K": 21.1, "600 K": 23.8, "1000 K": 24.5}, "isochoric_specific_heat_at_298_K_J_per_g_K": 0.29, "mean_on_site_force_constant_N_per_m": {"Tl": 52, "Cu": 197, "O": 190}, "rms_displacement_along_one_axis_at_298_K_Å": {"Tl": 0.143, "Cu": 0.122, "O": 0.122}, "rms_displacement_along_one_axis_at_0_K_Å": {"Tl": 0.042, "Cu": 0.048, "O": 0.059}, "rms_displacement_by_axis_at_298_K_Å": {"Tl": {"a": 0.18, "b": 0.12, "c": 0.122}, "Cu": {"a": 0.131, "b": 0.12, "c": 0.114}, "O": {"a": 0.138, "b": 0.109, "c": 0.119}}}, "ground_state": {"method": "r²SCAN", "program": "dft", "energy_above_hull_meV_per_atom": 0, "magnetic_order": "antiferromagnetic"}, "notes_on_the_results": {"notes": ["The zone's boundary is listed only where a wave doubles the cell. The softest mode there has 65% of its kinetic energy on Cu, 23% on O and 12% on Tl, and moves the atoms mostly along a.", "The forces are those of its calculated antiferromagnetic order at 0 K.", "The remaining notes are on the crystal's structure and ground state.", "A non-collinear magnetic order, of which none was calculated, is likely to be lower.", "Without a U, the gap in r²SCAN of a compound with moments on an open d shell can be several times too narrow."]}, "run_times": {"this_property": ["r²SCAN single point, 141 runs (spin-polarised): from 33 s (20 atoms, 192 k-points) to 3.3 min (40 atoms, 96 k-points) on 16 vCPUs (AMD EPYC), summing to 3.5 h.", "PBEsol+U single point, 4 runs (20 atoms, spin-polarised): from 12 s (18 k-points, light settings) to 21 s (36 k-points) on 4 vCPUs (AMD EPYC), summing to 65 s.", "PBEsol+U single point (20 atoms, 144 k-points, spin-polarised): 30 s on 16 vCPUs (AMD EPYC).", "PBEsol+U search for the lowest filling of the orbitals, 2 runs (20 atoms, 8 k-points, spin-polarised, light settings): 14 to 25 s each on 4 vCPUs (AMD EPYC).", "PBEsol+U relaxation, 2 runs (20 atoms, spin-polarised): 12 s (32 k-points, 2 steps) and 24 s (36 k-points, 8 steps) on 16 vCPUs (AMD EPYC).", "PBEsol+U single point with band energies, 3 runs (20 atoms, 144 k-points, spin-polarised): from 32 s (bands at 30 k-points) to 64 s (bands at 151 k-points) on 16 vCPUs (AMD EPYC), summing to 2.1 min.", "PBEsol+U DFPT permittivity and Born charges with their ground state (20 atoms, 100 k-points, further k-points of its own for the field's response, spin-polarised): 2.6 min on 16 vCPUs (AMD EPYC).", "phonopy, phonon spectrum and thermal properties from given force constants (10 atoms): 3 s on 4 vCPUs (AMD EPYC).", "phonopy, phonon density of states from given force constants (10 atoms): 2 s on 4 vCPUs (AMD EPYC).", "phonopy, phonon dispersion from given force constants (10 atoms): 1 s on 4 vCPUs (AMD EPYC).", "Together these used 58 vCPU-hours."]}}